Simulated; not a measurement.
{"formula": "YTeSe", "space_group": "Immm", "property": "relaxed structure and formation energy", "method": {"name": "r²SCAN+rVV10", "program": "dft"}, "notes": ["A learned potential took the relaxation's first steps, and DFT finished it. No distortion of lower symmetry was looked for, except any that an order of spins or orbitals brings, so the crystal may be unstable against one.", "The values with spin–orbit coupling rest on a further run, with no atom moved. All the others leave it out.", "The hull is built from a list of measured and predicted phases of these elements, in the same method. Most of those were relaxed by a learned potential and then loosely by DFT, which in a few left the potential's cell as it was.", "In our tests the cohesive energies of 22 transition metals missed by 0.4 eV per atom on average, and a compound carries its elements' errors in proportion.", "The states at the Fermi level are averaged over about 0.1 eV.", "The formation energy is relative to hcp Y (ferromagnetic in r²SCAN+rVV10, unlike the real metal; the moments lower that metal by about 40 meV per Y atom), trigonal Te and trigonal Se.", "Our list of phases has no other structure of this formula, so none was compared."], "structure": {"cell": {"a": 4.15, "b": 5.757, "c": 13.859}, "sites": [["Y", "4i", 0, 0, 0.3452], ["Te", "4g", 0, 0.2475, 0], ["Se", "4j", 0.5, 0, 0.2109]], "relaxed_in": "r²SCAN+rVV10", "before_relaxation": {"source": "a calculated one from the Alexandria database", "space_group": "Immm", "cell": {"a": 4.224, "b": 5.767, "c": 13.897}, "sites": [["Y", "4i", 0, 0, 0.3455], ["Te", "4g", 0, 0.2478, 0], ["Se", "4j", 0.5, 0, 0.2117]]}}, "values": {"formation_energy_eV_per_atom": -1.67, "energy_above_hull_meV_per_atom": 28, "cohesive_energy_eV_per_atom": 4.85, "band_gap_eV": 0.0, "states_at_fermi_level_per_eV_per_atom": 0.17, "unenhanced_sommerfeld_coefficient_mJ_per_K2_per_mol_of_atoms": 0.4, "density_g_per_cm3": 5.93, "volume_Å3_per_atom": 27.6, "magnetic_order": "none", "formation_energy_with_spin_orbit_eV_per_atom": -1.667, "band_gap_with_spin_orbit_eV": 0.0, "states_at_fermi_level_with_spin_orbit_per_eV_per_atom": 0.17, "dimensions_of_bonding": 3, "is_polar": false, "nearest_neighbours_Å": {"Y–Se": 2.79, "Te–Te": 2.85}, "neighbours": {"Y": "4 Se (2 at 2.79 and 2 at 2.98 Å) and 4 Te at 3.32 Å", "Te": "2 Te at 2.85 and 2.91 Å (180° apart) and 4 Y at 3.32 Å", "Se": "4 Y (2 at 2.79 and 2 at 2.98 Å)"}, "lowest_mixture_of_other_formulas": [{"formula": "Y2Se3", "space_group": "Fddd", "share_of_atoms": 0.556, "formation_energy_eV_per_atom": -2.192, "structure_is_from": "the Materials Project"}, {"formula": "YTe3", "space_group": "Cmcm", "share_of_atoms": 0.444, "formation_energy_eV_per_atom": -1.081, "structure_is_from": "the Materials Project"}], "energy_above_that_mixture_meV_per_atom": 28}, "notes_on_the_results": {"notes": ["Through its 4 Te and 4 Se, Y shares faces with 3 Y, edges with 6 Y, and corners with 2 Y.", "No lower state came from starting with parallel spins.", "Its electrons could fill whole bands, but these overlap the next by at least 0.83 eV.", "With spin–orbit coupling it has no gap, as the last band that the electrons could fill and the next overlap by at least 0.88 eV. Without it there is none, as they overlap by at least 0.83 eV. The two overlaps come from different k-points, so a change in them needn't all be the coupling's."], "on_the_method": {"known_error": "On compounds with a large volume per atom in our tests, it missed measured formation enthalpies by 0.06 eV per atom and volumes by 1.7% on average. Its competing phases and elements may have used any of our builds. Put on one zero, their energies agreed within 0.13 meV per atom in nine of ten, but about one magnetic run in fifty ended in another state."}}, "run_times": {"relaxation_and_ground_state": ["The learned potential PET-MAD, first guess at the structure, which DFT may not use (6 atoms): 13 s on 4 vCPUs (AMD EPYC).", "r²SCAN+rVV10 single point, 5 runs (6 atoms): from 8 s (200 k-points, light settings) to 18 s (560 k-points) on 4 vCPUs (AMD EPYC), summing to 63 s.", "r²SCAN+rVV10 relaxation, 2 runs (6 atoms): 11 s (240 k-points, 6 steps) and 15 s (560 k-points, 5 steps) on 16 vCPUs (AMD EPYC).", "r²SCAN+rVV10 single point with band energies (6 atoms, 320 k-points, bands at 233 k-points): 12 s on 16 vCPUs (AMD EPYC).", "r²SCAN+rVV10 single point with density of states (6 atoms, 135 k-points, 1,080-point k-mesh for the density of states): 7 s on 16 vCPUs (AMD EPYC).", "r²SCAN+rVV10+SOC single point with density of states (6 atoms, 135 k-points, 1,080-point k-mesh for the density of states): 67 s on 16 vCPUs (AMD EPYC).", "r²SCAN+rVV10+SOC single point with band energies (6 atoms, 135 k-points, bands at 11 k-points): 7 s on 16 vCPUs (AMD EPYC).", "Together these used 37 vCPU-minutes."]}}